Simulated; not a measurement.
{"what": "The least recoil energy that knocks Mg off a surface, as in sputtering and in the ion step of plasma atomic layer etching", "surface": "bare MgO(100), then modified (O replaced by 2 Cl: 4 in the cell, or 2.8 per nm²)", "kick": "It's given to the Mg atom, along the outward normal.", "series": "Other records change the material, its ending, the modifier, its coverage, the kicked atoms or the angle.", "method": "Born–Oppenheimer molecular dynamics in plane-wave PAW DFT, with r²SCAN in VASP, a cutoff of 400 eV and no dipole correction. It has Γ alone, Gaussian smearing of 0.08 eV, whose free energy it follows, and the PAW files Cl, Mg and O.", "search": "The kicked atoms are given one common velocity, and the rest start still, at 0 K. Velocity Verlet moves them on VASP's forces, with no thermostat and a time step that keeps each move under about 0.1 Å. As bonds stretch, the electrons are solved again from spin-polarised starts, and a lower state is taken. A trial near the threshold then goes back to about where that state became the lower. The energy that it still gains is added to the outward motion of the kicked atoms and their ligands. A trial ends once the leading atom has turned back, or has come clear, with whatever it carries, by 2.5 Å more than the covalent radii's sum and at least 4 Å, or by 0.8 Å less once it's over the whole slab and pulled by under 0.2 eV/Å. One that does neither in 1.6 ps or 700 steps, or that nears the slab's next image, counts as not leaving. One that is clear counts as leaving if it has energy to spare. That is its kinetic energy along the normal, less the binding that remains and the numerical drift of the total energy, of which a hot molecule, or one with atoms that weren't kicked, is charged only its rise's share. The binding comes from the slab and the fragment calculated apart, each neutral and as it stands. Kicks are tried until one that takes it off and one that doesn't lie within 6%. That assumes that a stronger kick never does less, which can fail where the atom runs into others or can take them with it. Where that seemed likely, a weaker kick was tried too.", "limits": "This is one site and one direction, and counts only the first flight. What leaves is taken to be neutral, and the electrons stay in their lowest state that was found. Their total spin is free to change, which a real flight may be too quick for, and would then cost more. There are no vibrations, which would spread the threshold, and no spin–orbit coupling, which would lower it for a heavy open-shell atom. It isn't the ion energy at which sputtering begins, since an ion passes on only part of its energy, and that has to be turned outwards.", "check_against_measurements": "Three thresholds in r²SCAN were checked against electron-beam damage. A threshold's largest part is the energy to free an atom, which was checked by 24 elements' cohesive energies, without zero-point or spin–orbit terms. In r²SCAN those are a mean of 0.36 eV (6%) off, and the differences between elements 0.51 eV (25%), of which 94% have the right sign. The three thresholds meet the marks that were set beforehand, and those differences miss theirs, of 20%. Neither check has a surface of this sort, so it's unchecked.", "slab": "Mg₄₈Cl₈O₄₄, over 141 Å². The slab was cut from the bulk crystal, with 3 planes, of which the lowest is held. Its back is bare and relaxed. The modified layer is the lowest, in r²SCAN+rVV10 in our DFT code, of those that learned potentials proposed after 14,248 trial structures. A plasma leaves a layer that is less ordered, and often thicker. Its lattice is r²SCAN+rVV10's, from our DFT code. Its free atoms were relaxed in r²SCAN in VASP, to a largest force of 0.03 eV/Å.", "threshold_in_r²SCAN": {"eV": 10.6, "between_eV": [10.56, 11.14], "found": "where the spare energy vanishes, by interpolation", "the_Mg_leaves_just_above_it_as": "Mg", "ratio_to_the_frozen_removal_energy": 1.08}, "the_kicked_atoms": {"about": "In r²SCAN, before the kick. Bonds are judged by distance, up to 1.25 times the covalent radii's sum, but none is counted between a compound's cations, and only one for an H on a non-metal. Bader's charges scatter by about 0.1 e between like atoms.", "kicked_mass_Da": 24.3, "depth_of_the_Mg_under_the_highest_atom_Å": 0.4, "bonds_to_the_rest_Å": {"Mg–O": [2.11], "Mg–Cl": [2.3, 2.3, 2.3]}, "Bader_charges_e": {"the_kicked_Mg": 1.64, "mean_of_the_atoms_that_hold_it": {"Cl": -0.85, "O": -1.68}}, "the_slab's_gap_on_these_k_points_eV": 4.13}, "frozen_removal_energy": {"about": "The energy to take the kicked atoms far away with every atom frozen, theirs and the slab's, as single points on the r²SCAN structure. The slab and the free atoms are each neutral, and each the lowest that a few starting spins led to. The other methods start from r²SCAN's electronic states, and only rVV10 has long-range dispersion. Nothing relaxes, so it's more than a desorption energy.", "eV": {"r²SCAN": 9.84, "r²SCAN+rVV10": 9.94, "PBEsol": 9.3, "RPBE": 8.42, "HSE06": 9.92}, "the_methods": "agree that it costs energy", "spread_eV": 1.53, "spread_%_of_r²SCAN's": 15.5, "moments_in_r²SCAN_μB": {"free Mg": 0, "the slab that is left": 1.99}}, "trials_in_r²SCAN": [{"kick_eV": 10.56, "outcome": "Mg comes clear, but would fall back", "after_fs": 136, "steps_calculated": 70, "highest_rise_Å": 5.27, "kinetic_energy_along_the_normal_eV": 0.23, "binding_that_remains_eV": 0.15, "spare_eV": -0.05, "gained_by_changes_of_spin_state_eV": 0.04, "drift_of_the_total_energy_%_of_the_kick": 1.2}, {"kick_eV": 11.14, "outcome": "Mg leaves", "after_fs": 107, "steps_calculated": 64, "highest_rise_Å": 5.36, "kinetic_energy_along_the_normal_eV": 0.91, "binding_that_remains_eV": 0.25, "spare_eV": 0.54, "gained_by_changes_of_spin_state_eV": 0.05, "drift_of_the_total_energy_%_of_the_kick": 1.1}, {"kick_eV": 14.07, "outcome": "Mg leaves", "after_fs": 71, "steps_calculated": 65, "highest_rise_Å": 5.36, "kinetic_energy_along_the_normal_eV": 4.13, "binding_that_remains_eV": 0.43, "spare_eV": 3.58, "gained_by_changes_of_spin_state_eV": 0.03, "drift_of_the_total_energy_%_of_the_kick": 0.8}], "the_slowest_flight_that_left": {"about": "In r²SCAN, after the kick of 11.14 eV. The rise, the kinetic energy and the pull are along the normal, for the centre of mass of the kicked atoms with any ligands that hung on them, less any that have broken away. Their moment is that within the PAW spheres, which hold only part of it.", "columns": ["fs", "rise_Å", "kinetic_energy_eV", "the_cell's_potential_energy_eV", "pull_back_eV_per_Å", "moment_μB"], "rows": [[5.77, 0.54, 10.75, 0.4, 1.14, 0.0], [11.7, 1.08, 9.93, 1.16, 2.1, 0.0], [16.88, 1.52, 8.72, 2.21, 3.35, 0.0], [23.71, 2.06, 6.65, 3.94, 4.21, 0.0], [31.72, 2.59, 4.48, 5.8, 3.88, 0.0], [39.74, 3.03, 3.27, 7.0, 2.1, 0.18], [50.97, 3.56, 2.38, 7.89, 1.53, 0.21], [64.21, 4.08, 1.64, 8.47, 1.33, 0.21], [77.35, 4.52, 1.21, 9.0, 0.63, 0.13], [95.06, 5.04, 0.99, 9.27, 0.29, 0.08]], "hardest_pull_eV_per_Å": 4.21, "at_a_rise_of_Å": 2.06, "as_Mg_comes_clear": {"angle_from_the_normal_deg": 12, "kinetic_energy_of_its_sideways_motion_eV": 0.04, "kinetic_energy_of_the_slab_eV": 0.88, "largest_move_of_an_atom_of_the_slab_Å": 0.99}}, "least_energy_of_a_particle_that_could_give_the_kick": {"about": "By the kinematics of one elastic head-on collision, from the r²SCAN threshold. They hold only for one direct hit from behind the atom, as by an electron that has crossed a thin foil, and aren't thresholds for a plasma's ions.", "an_ion_eV": {"He": 21.8, "Ne": 10.7, "Ar": 11.3, "Kr": 15.2, "Xe": 20.1}, "an_electron_keV": 106.0}, "tests_of_the_method": {"The frozen removal energy in r²SCAN on a shifted 2×2 mesh": {"eV": 9.84, "difference_eV": 0.0, "difference_%": 0.0}}, "structure": {"about": "In Å, with atoms counted from 0.", "cell": [[11.866, 0.0, 0.0], [0.0, 11.866, 0.0], [0.0, 0.0, 21.0]], "symbols": ["Mg", "Mg", "Mg", "Mg", "Mg", "Mg", "Mg", "Mg", "Mg", "Mg", "Mg", "Mg", "Mg", "Mg", "Mg", "Mg", "O", "O", "O", "O", "O", "O", "O", "O", "O", "O", "O", "O", "O", "O", "O", "O", "Mg", "Mg", "Mg", "Mg", "Mg", "Mg", "Mg", "Mg", "Mg", "Mg", "Mg", "Mg", "Mg", "Mg", "Mg", "Mg", "O", "O", "O", "O", "O", "O", "O", "O", "O", "O", "O", "O", "O", "O", "O", "O", "Mg", "Mg", "Mg", "Mg", "Mg", "Mg", "Mg", "Mg", "Mg", "Mg", "Mg", "Mg", "Mg", "Mg", "Mg", "Mg", "O", "O", "O", "O", "O", "O", "O", "O", "O", "O", "O", "O", "Cl", "Cl", "Cl", "Cl", "Cl", "Cl", "Cl", "Cl"], "positions": [[11.847, 11.859, 2.04], [11.847, 2.96, 2.04], [11.847, 5.926, 2.04], [11.847, 8.892, 2.04], [2.948, 11.859, 2.04], [2.948, 2.96, 2.04], [2.948, 5.926, 2.04], [2.948, 8.892, 2.04], [5.915, 11.859, 2.04], [5.915, 2.96, 2.04], [5.915, 5.926, 2.04], [5.915, 8.892, 2.04], [8.881, 11.859, 2.04], [8.881, 2.96, 2.04], [8.881, 5.926, 2.04], [8.881, 8.892, 2.04], [1.464, 1.476, 2.0], [1.464, 4.442, 2.0], [1.464, 7.408, 2.0], [1.464, 10.375, 2.0], [4.431, 1.476, 2.0], [4.431, 4.442, 2.0], [4.431, 7.408, 2.0], [4.431, 10.375, 2.0], [7.397, 1.476, 2.0], [7.397, 4.442, 2.0], [7.397, 7.408, 2.0], [7.397, 10.375, 2.0], [10.364, 1.476, 2.0], [10.364, 4.442, 2.0], [10.364, 7.408, 2.0], [10.364, 10.375, 2.0], [1.455, 1.484, 4.142], [1.464, 4.439, 4.126], [1.437, 7.394, 4.093], [1.436, 10.356, 4.125], [4.468, 1.444, 4.107], [4.413, 4.444, 4.147], [4.413, 7.386, 4.142], [4.461, 10.404, 4.025], [7.398, 1.419, 4.027], [7.418, 4.458, 4.118], [7.405, 7.412, 4.13], [7.394, 10.445, 4.084], [10.336, 1.438, 4.152], [10.388, 4.451, 4.099], [10.377, 7.408, 4.093], [10.327, 10.424, 4.151], [11.858, 11.858, 4.127], [11.851, 2.963, 4.104], [11.842, 5.921, 4.083], [11.829, 8.89, 4.088], [2.999, 11.829, 4.221], [3.0, 2.938, 4.192], [2.951, 5.905, 4.13], [2.983, 8.92, 4.16], [5.914, 11.857, 4.046], [5.933, 2.926, 4.256], [5.904, 5.911, 4.141], [5.904, 8.96, 4.237], [8.832, 11.872, 4.074], [8.844, 2.933, 4.157], [8.892, 5.938, 4.095], [8.84, 8.918, 4.144], [11.864, 11.847, 6.308], [11.849, 2.963, 6.201], [11.841, 5.926, 6.196], [11.817, 8.886, 6.181], [2.692, 11.798, 6.302], [2.772, 3.024, 6.434], [2.852, 5.967, 6.283], [2.78, 8.72, 6.273], [6.018, 15.085, 6.339], [4.163, 4.74, 8.586], [5.975, 5.961, 6.338], [5.875, 8.661, 6.304], [9.42, 11.915, 7.088], [9.041, 3.097, 6.233], [8.908, 5.944, 6.19], [9.002, 8.805, 6.198], [1.45, 1.472, 6.208], [1.422, 4.457, 6.184], [1.371, 7.394, 6.123], [4.411, 4.459, 6.512], [4.41, 7.359, 6.167], [7.434, 7.426, 6.208], [10.385, 1.541, 6.178], [10.404, 4.492, 6.207], [10.374, 7.385, 6.207], [10.367, 10.331, 6.195], [7.472, 4.497, 6.141], [13.288, 10.316, 6.189], [4.638, 13.167, 6.668], [2.662, 6.47, 8.78], [7.378, 10.51, 6.898], [4.228, 10.15, 7.483], [7.662, 13.694, 7.719], [11.112, 11.843, 8.76], [2.89, 2.868, 8.982], [6.288, 5.559, 8.893]], "held_atoms": [0, 1, 2, 3, 4, 5, 6, 7, 8, 9, 10, 11, 12, 13, 14, 15, 16, 17, 18, 19, 20, 21, 22, 23, 24, 25, 26, 27, 28, 29, 30, 31], "kicked_atoms": [73], "direction_of_the_kick": [0, 0, 1], "moves_of_over_0.2_Å_by_the_end_of_the_trial_at_11.14_eV": {"Mg 70": [0.07, -0.06, 0.31], "Mg 73": [-0.43, 0.34, 5.36], "Cl 93": [0.29, -0.53, 0.68], "Cl 98": [0.25, 0.62, 0.74], "Cl 99": [-0.53, -0.17, 0.55]}}, "run_times": ["r²SCAN relaxation in VASP (100 atoms): 543 s on 16 vCPUs (AMD EPYC).", "single point in VASP (r²SCAN), 7 runs (99 to 100 atoms): 83 to 1,711 s each on 16 vCPUs (AMD EPYC, Intel Xeon).", "single points of a free atom or molecule in VASP, in several spin states (r²SCAN) (1 atoms): 22 s on 16 vCPUs (AMD EPYC).", "a leg of a r²SCAN trajectory in VASP, 10 runs (100 atoms): 1,862 to 5,564 s each on 16 vCPUs (AMD EPYC, Intel Xeon).", "single points in VASP (r²SCAN, r²SCAN+rVV10, PBEsol, RPBE), 2 runs (99 to 100 atoms): 208 to 443 s each on 16 vCPUs (AMD EPYC, Intel Xeon).", "single points of a free atom or molecule in VASP, in several spin states (r²SCAN, r²SCAN+rVV10, PBEsol, RPBE) (1 atoms): 121 s on 16 vCPUs (Intel Xeon).", "r²SCAN single point in VASP, with Bader's charges by critic2 (100 atoms): 85 s on 16 vCPUs (AMD EPYC).", "single points in VASP (r²SCAN, HSE06), 2 runs (99 to 100 atoms): 347 to 1,264 s each on 16 vCPUs (Intel Xeon).", "single points of a free atom or molecule in VASP, in several spin states (r²SCAN, HSE06) (1 atoms): 31 s on 16 vCPUs (AMD EPYC)."]}